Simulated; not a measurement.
{"formula": "Ba2RuIrGa6", "space_group": "Fm-3m", "property": "orbital make-up of the electronic states", "method": {"name": "r²SCAN, with Löwdin's projections of the states", "program": "our DFT code", "known_error": "In our tests on 61 crystals, our DFT code and VASP agreed within 0.05 eV on a centre and 1 point on a share nine times in ten, but another choice of orbitals often changes a share by 10 to 60% of itself, and typically moves a centre by 0.1 eV, or by 0.3 for an early metal's d and 0.7 for a metal's p."}, "notes": ["Our DFT code projects the states on free atoms' orbitals, made orthogonal by Löwdin's method, and our own script averages over energy, so counts and shares are approximate.", "A shell's centre is the mean energy of the middle 80% of its filled states, over all its element's atoms, and its marks are the means around their 10% and 90% points. Its count includes its share of the bonds, so a formally empty shell has one too.", "Energies are from the Fermi level, and states are counted down to −12 eV, or −17 for Ba 5p, Ga 4s and Ga 4p. A shell may have gaps between its marks, so its centre is a mean and needn't be a level. Weight in a distant band can pull a mark far out, and the centre too.", "Densities of states are of both spins, and are converged to about 5%, except beside narrow peaks and in dips. Those at the Fermi level are averaged over about 0.1 eV, so beside a steep edge they take in its tail.", "The rest of the states lies in shells that aren't named, such as most elements' outer s, or in no orbital, as between the atoms. Most metals' empty p shells aren't projected on, so their neighbours' counts and shares take in part of that weight.", "The empty d shell of Ba is projected on for the shares, and not for the counts.", "The d shell of Ba is wide enough to take in part of the neighbours' states, so its weight at the Fermi level can be too high.", "These states are calculated without spin–orbit coupling, which would split Ba 5p and Ir 5d."], "structure": {"cell": {"a": 9.675}, "sites": [["Ba", "8c", 0.25, 0.25, 0.25], ["Ru", "4a", 0, 0, 0], ["Ir", "4b", 0.5, 0.5, 0.5], ["Ga", "24e", 0.2486, 0, 0]], "relaxed_in": "r²SCAN", "starting_structure": "a calculated one from the Alexandria database"}, "values": {"filled_shells": {"Ba 5p": {"electrons_per_atom": 5.9, "centre_eV": -14.09, "lower_mark_eV": -14.2, "upper_mark_eV": -13.1}, "Ru 4d": {"electrons_per_atom": 7.5, "centre_eV": -3.2, "lower_mark_eV": -5.1, "upper_mark_eV": -1.7}, "Ir 5d": {"electrons_per_atom": 8.0, "centre_eV": -3.92, "lower_mark_eV": -6.0, "upper_mark_eV": -2.4}, "Ga 4s": {"electrons_per_atom": 1.3, "centre_eV": -6.71, "lower_mark_eV": -8.6, "upper_mark_eV": -4.5}, "Ga 4p": {"electrons_per_atom": 2.1, "centre_eV": -3.18, "lower_mark_eV": -8.3, "upper_mark_eV": -0.6}}, "states_at_the_fermi_level_per_eV_per_atom": 0.34, "mean_states_per_eV_per_atom_in_ranges_from_the_fermi_level": {"−1.5 to 0 eV": 0.28, "−0.3 to 0 eV": 0.55, "0 to 0.3 eV": 0.23, "0 to 1.5 eV": 0.58}, "shares_at_the_fermi_level_percent": {"Ba 5d": 36, "Ga 4p": 29, "Ru 4d": 18, "Ir 5d": 13, "Ga 4s": 1, "the rest": 4}, "states_at_the_fermi_level_per_eV_per_atom_of_its_element": {"Ba 5d": 0.61, "Ru 4d": 0.63, "Ir 5d": 0.43, "Ga 4s": 0.004, "Ga 4p": 0.16}}, "ground_state": {"method": "r²SCAN", "program": "our DFT code", "energy_above_hull_meV_per_atom": 16, "magnetic_order": "none"}, "notes_on_the_results": {"notes": ["Within 1.5 eV of the Fermi level the density of states, per eV and atom and averaged over about 0.1 eV, is highest (1.12) at +0.95 eV. It stays above half of that from +0.63 to +1.48 eV. Within 1.5 eV of the Fermi level it is lowest (0.13) at −1.15 eV."]}, "run_times": {"this_property": ["Our DFT code, r²SCAN single point with density of states, 2 runs (10 atoms, 7×7×7 k-mesh, 12×12×12 k-mesh for the density of states): 40 to 41 s each on 4 vCPUs (AMD EPYC).", "Of these, the runs added for the analysis of the shells (methods run: r²SCAN) used 2.7 vCPU-minutes.", "Of these, the runs added for the analysis of the Fermi level (methods run: r²SCAN) used 2.7 vCPU-minutes.", "A calculation may also rest on runs that weren't added for it."]}}